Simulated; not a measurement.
{"formula": "CsLiRuF6", "space_group": "P312", "property": "electric field gradients and quadrupole couplings", "method": {"name": "r²SCAN", "program": "dft", "known_error": "In our tests on 74 crystals, none a known magnet or with a U, 83 quadrupole couplings lay typically 10% from the measured ones, but small ones can be far off, and in four salts with nearly degenerate d orbitals Fe's Mössbauer splittings were mostly 1.6 to 3 times too large."}, "notes": ["The gradients are for atoms at rest. Vzz is the tensor's principal value of largest size. A coupling is the size of eQVzz/h, for the isotope's tabulated quadrupole moment Q (Stone, IAEA, INDC(NDS)-0833, 2021).", "The gradients are those of the magnetic state, whose order, uneven filling of the orbitals or slight distortion can give a site a gradient or an asymmetry that the structure's symmetry forbids. Where it makes a site's atoms differ, the largest is given. An NQR line leaves out the hyperfine field of that order, which would split it.", "The remaining notes are on the crystal's structure and ground state.", "r²SCAN can choose the wrong magnetic order, or give one to a crystal that really has none."], "caution": "The crystal's structure or ground state is in some doubt; see the notes after the results.", "values": {"sites": {"Cs": {"Vzz_1e21_V_per_m2": -13.6, "asymmetry": 0.0, "isotope": "133Cs", "quadrupole_coupling_size_MHz": 1.13, "highest_NQR_line_MHz": 0.242}, "Li": {"Vzz_1e21_V_per_m2": 0.011, "asymmetry": 0.0, "Vzz_axis": "along c", "isotope": "7Li", "quadrupole_coupling_size_MHz": 0.01, "highest_NQR_line_MHz": 0.005}, "Ru": {"Vzz_1e21_V_per_m2": -25.3, "asymmetry": 0.0, "isotope": "101Ru", "quadrupole_coupling_size_MHz": 282, "highest_NQR_line_MHz": 84.5}, "F": {"Vzz_1e21_V_per_m2": 13.0, "asymmetry": 0.25}}}, "structure": {"cell": {"a": 5.287, "c": 6.569}, "sites": [["Cs", "1a", 0, 0, 0], ["Li", "1d", "1/3", "2/3", 0.5], ["Ru", "1f", "2/3", "1/3", 0.5], ["F", "6l", 0.3788, 0.0152, 0.6625]], "relaxed_in": "r²SCAN", "starting_structure": "a calculated one from the Alexandria database"}, "ground_state": {"method": "r²SCAN", "program": "dft", "energy_above_hull_meV_per_atom": 32, "magnetic_order": "ferromagnetic", "kind_of_order_is_decided_in_this_method": false}, "notes_on_the_results": {"notes": ["The remaining notes are on the crystal's structure and ground state.", "The magnetic order is undecided, since the lowest states are too close to rank with confidence.", "Without a U, the gap in r²SCAN of a compound with moments on an open d shell can be several times too narrow.", "The ground state leaves out spin–orbit coupling, which is strong on Ru, and can change or remove the moments, and with them the order and any gap."]}, "run_times": {"this_property": ["r²SCAN single point with electric field gradients (9 atoms, 294 k-points, spin-polarised): 22 s on 4 vCPUs (Intel Xeon)."]}}